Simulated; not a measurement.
{"formula": "Ba3MoN4", "space_group": "Pbca", "property": "electronic permittivity and Born charges", "method": {"name": "HSE06 perturbation theory, with the ions held, on the structure from r²SCAN", "program": "dft", "known_error": "In our tests of HSE06 on 19 crystals without moments, the electronic permittivity was typically 2% from the measured one, and at worst 35% too low."}, "notes": ["The indices and the reflectance, at normal incidence, hold well below the gap and above the vibrations, and the polarisability is by Clausius and Mossotti's relation. A single permittivity is a mean over directions, and the single index and the reflectance follow from the mean electronic permittivity. The principal indices are listed lowest first, and the birefringence is their spread.", "Tensors have x along a and y in the plane of a and b, and a Born tensor is that of the atom at its site's listed position, with a row for each direction of the field. An element's sites are numbered in the structure's order.", "The structure's stability wasn't tested in HSE06.", "The remaining notes are on the crystal's structure and ground state.", "The gap in r²SCAN is typically 20 to 30% too narrow, by our tests."], "values": {"electronic_permittivity": 5.0, "refractive_index": 2.24, "principal_refractive_indices": [2.209, 2.218, 2.281], "birefringence": 0.072, "reflectance_below_the_gap": 0.146, "electronic_polarisability_Å3_per_formula_unit": 23.5, "electronic_permittivity_tensor": [[4.88, 0, 0], [0, 4.92, 0], [0, 0, 5.2]], "born_charges_e": [{"site": "Ba1", "mean": 2.71, "tensor": [[3.18, -0.26, 0.04], [-0.21, 2.26, -0.18], [-0.02, -0.32, 2.69]]}, {"site": "Ba2", "mean": 2.55, "tensor": [[2.91, 0.16, -0.1], [0.22, 2.41, 0.29], [-0.16, 0.27, 2.32]]}, {"site": "Ba3", "mean": 2.67, "tensor": [[1.72, 0.08, 0.32], [0.19, 3.02, 0.12], [0.47, 0.19, 3.27]]}, {"site": "Mo", "mean": 3.01, "tensor": [[2.94, 0.06, -0.28], [0.14, 2.78, -0.13], [-0.13, 0.19, 3.3]]}, {"site": "N1", "mean": -2.66, "tensor": [[-2.99, -0.9, -0.49], [-1.07, -2.59, -0.17], [-0.76, -0.25, -2.41]]}, {"site": "N2", "mean": -2.73, "tensor": [[-2.36, 0.7, 0.7], [0.73, -3.07, -1.3], [0.69, -1.44, -2.74]]}, {"site": "N3", "mean": -2.71, "tensor": [[-2.94, -0.89, 0.8], [-1.0, -2.37, 1.02], [0.82, 0.98, -2.81]]}, {"site": "N4", "mean": -2.84, "tensor": [[-2.46, 0.23, -1.02], [0.23, -2.44, 0.97], [-0.89, 1.11, -3.63]]}]}, "structure": {"cell": {"a": 10.399, "b": 12.175, "c": 10.877}, "sites": [["Ba", "8c", 0.0313, 0.1054, 0.1256], ["Ba", "8c", 0.1252, 0.643, 0.0287], ["Ba", "8c", 0.1997, 0.1192, 0.7213], ["Mo", "8c", 0.198, 0.114, 0.4041], ["N", "8c", 0.0728, 0.0162, 0.3477], ["N", "8c", 0.1209, 0.2186, 0.5036], ["N", "8c", 0.1895, 0.5366, 0.5059], ["N", "8c", 0.2113, 0.6774, 0.273]], "relaxed_in": "r²SCAN", "starting_structure": "a calculated one from the Materials Project"}, "ground_state": {"method": "r²SCAN", "program": "dft", "energy_above_hull_meV_per_atom": 0, "magnetic_order": "none"}, "run_times": {"this_property": ["HSE06 single point (64 atoms, 4 k-points): 85 s on 16 vCPUs (Intel Xeon).", "HSE06 DFPT permittivity and Born charges with their ground state (64 atoms, 4 k-points, further k-points of its own for the field's response): 6.4 min on 32 vCPUs (Intel Xeon).", "Together these used 3.8 vCPU-hours."]}}